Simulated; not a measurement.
{"formula": "CoO", "space_group": "Fm-3m", "property": "the optical frequencies, with the atoms that move in each", "method": {"name": "lattice dynamics at Γ, starting from the crystal as relaxed in r²SCAN0", "program": "our DFT code", "run_in": "r²SCAN0", "as_run": ["Our DFT code calculated the vibrations at Γ from displacements in r²SCAN0, for the relaxed crystal, in its magnetic order and averaged over that order's domains. The force constants come from a coarser k-mesh than usual, on which soft polar vibrations come out too soft."], "in_general": "The harmonic frequencies at the zone centre of the primitive cell are calculated in the ground state's own method and magnetic order, for a metal or an insulator. They leave out the longitudinal shift, anharmonicity and the rest of the zone, so they can't show that a crystal is stable. Against 15 or more crystals' measurements, r²SCAN's and HSE06's highest frequency was typically 2 or 3% off, more if soft. Our DFT code gives the force constants, or VASP the forces on displaced atoms, from which our own scripts take them. The scripts impose the crystal's symmetry and the acoustic sum rule, and find the modes."}, "values": {"lowest_optical_vibration_at_Γ_in_cm⁻¹": 368, "highest_vibration_at_Γ_without_the_longitudinal_shift_in_cm⁻¹": 368}, "structure": {"cell": {"a": 4.235}, "sites": [["Co", "4a", 0, 0, 0], ["O", "4b", 0.5, 0.5, 0.5]], "relaxed_in": "r²SCAN0", "starting_structure": "a measured one from the Crystallography Open Database"}, "notes_on_the_results": {"notes": ["Our DFT code calculated the vibrations at Γ from displacements in r²SCAN0, for the relaxed crystal, in its magnetic order and averaged over that order's domains. The force constants come from a coarser k-mesh than usual, on which soft polar vibrations come out too soft.", "Optical vibrations at Γ in cm⁻¹: 368 (×3). Its kinetic energy is 79% O and 21% Co. In a polar crystal these are the transverse frequencies.", "Each element's frequency in cm⁻¹, if one of its atoms moved in every primitive cell, all in step, with the other atoms held, as a root mean square over sites and directions: Co 170 and O 326. That leaves out the forces between an atom and its own copies, the nearest 3.0 Å away, so an atom that moved alone could be far faster. The root mean square of all the frequencies at Γ, with the three acoustic ones as zero, is 260 cm⁻¹."]}, "run_times": {"this_calculation": ["Our DFT code, r²SCAN0 finite-difference Γ-point phonons with their ground state (4 atoms, 500 k-points, spin-polarised): 13 min on 16 vCPUs (AMD EPYC)."]}}